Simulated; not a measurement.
{"formula": "C4H8N3O3P", "space_group": "P2_1", "property": "spin–orbit splittings at the band edges", "method": {"name": "r²SCAN with spin–orbit coupling", "program": "dft", "known_error": "In our tests on 11 semiconductors with no atom heavier than tellurium, r²SCAN's split-off energies were typically 5% under the measured ones (in Carrier and Wei, arXiv:cond-mat/0403409), while its gaps are usually too narrow, and its spin splittings have had only one test against measurement (Sakano et al., arXiv:1205.3005)."}, "notes": ["The bands, and so the gap, were made self-consistent with spin–orbit coupling, with no atom moved.", "Coordinates of k are in the reciprocal axes of the conventional cell.", "The remaining notes are on the crystal's structure and ground state.", "In a crystal of molecules, the gap in r²SCAN+rVV10 was typically 35 to 45% narrower than by G₀W₀ in our tests."], "structure": {"cell": {"a": 4.38, "b": 16.748, "c": 4.761, "beta": 94.09}, "sites": [["C", "2a", 0.0502, 0, 0.4023], ["C", "2a", 0.0267, 0.1381, 0.7048], ["C", "2a", 0.1668, 0.622, 0.5348], ["C", "2a", 0.2333, 0.0796, 0.7868], ["H", "2a", 0.0122, 0.1931, 0.821], ["H", "2a", 0.0822, 0.4248, 0.9134], ["H", "2a", 0.0336, 0.297, 0.35], ["H", "2a", 0.23, 0.8903, 0.3123], ["H", "2a", 0.3342, 0.6662, 0.6104], ["H", "2a", 0.4035, 0.967, 0.7004], ["H", "2a", 0.3985, 0.0834, 0.9673], ["H", "2a", 0.538, 0.7773, 0.1038], ["P", "2a", 0.3394, 0.3182, 0.3189], ["O", "2a", 0.3474, 0.4024, 0.2044], ["O", "2a", 0.4766, 0.8037, 0.4057], ["O", "2a", 0.5534, 0.7565, 0.9055], ["N", "2a", 0.075, 0.9341, 0.254], ["N", "2a", 0.16, 0.5552, 0.683], ["N", "2a", 0.2423, 0.0119, 0.6367]], "relaxed_in": "r²SCAN+rVV10", "starting_structure": "a measured one from the Crystallography Open Database"}, "values": {"r²SCAN_gap_without_the_coupling_eV": 2.68, "r²SCAN_gap_with_the_coupling_eV": 2.68, "valence_top_at": "zone-boundary point k = (0, 0, 0.5)", "conduction_bottom_at": "zone-boundary point k = (0, 0, 0.5)", "valence_spin_splitting_meV": 0, "valence_spin_splitting_coefficient_α_eV_Å": "under 0.05", "conduction_spin_splitting_meV": 0, "conduction_spin_splitting_coefficient_α_eV_Å": "under 0.05"}, "ground_state": {"method": "r²SCAN+rVV10", "program": "dft", "energy_above_hull_meV_per_atom": 176, "magnetic_order": "none"}, "notes_on_the_results": {"notes": ["Without the coupling, neither edge is a threefold level that lies clear of the other bands, so no split-off energy is given.", "Spins at the valence edge: the band's two branches lie within 1 meV of each other. Near the zone-boundary point k = (0, 0, 0.5) they have no splitting that is linear in k, or one with a coefficient under 0.05 eV Å.", "Spins at the conduction edge: the band's two branches lie within 1 meV of each other. Near the zone-boundary point k = (0, 0, 0.5) they have no splitting that is linear in k, or one with a coefficient under 0.05 eV Å.", "The remaining notes are on the crystal's structure and ground state.", "Its volume ends 7% smaller than in the measured structure from which it began. The calculation leaves out thermal and zero-point expansion."]}, "run_times": {"this_property": ["r²SCAN single point (38 atoms, 30 k-points): 13 s on 4 vCPUs (AMD EPYC).", "r²SCAN single point (38 atoms, 120 k-points): 13 s on 16 vCPUs (AMD EPYC).", "r²SCAN single point with band energies, 2 runs (38 atoms, 30 k-points): 6 s (bands at 5 k-points) and 19 s (bands at 75 k-points) on 16 vCPUs.", "r²SCAN+SOC single point with band energies (38 atoms, 30 k-points, with a search for the band edges over many further k-points): 52 s on 16 vCPUs (AMD EPYC).", "Together these used 25 vCPU-minutes."]}}